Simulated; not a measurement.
{"material": "Fm-3m ZrO₂(110), distorted by relaxation, on Fm-3m Au(110)", "what": "A dielectric film's permittivity, and the inverse capacitance of its ideal interface, calculated in r²SCAN+rVV10", "check_against_measurements": "The interface capacitance from this method failed its check against measurements, so it is only an ideal, abrupt interface's and shouldn't be taken for a real device's. On six measured capacitors it did worse than guessing, being about 60 m²/F too low for two of amorphous Al₂O₃, for which sapphire stood in, and from 7 too low to 9 too high for the others. The permittivities were far better than guessing, but also missed the bars that were set beforehand: the static one through a few crystals with soft modes, and the electronic one narrowly.", "cell": {"method": "Both lattices are from r²SCAN+rVV10 in VASP, and the electrode is strained to fit the film. This is the pair's smallest fit, whose faces needn't be those that would grow. The learned potential PET-MAD, with D3's dispersion, relaxed 32 placings and chose the endings and how the two lie. r²SCAN+rVV10 in our DFT code then relaxed the stack to 0.01 eV/Å, within any symmetry that it nearly had, and with the electrode's last 3 Å held where that potential left it. The DFT runs have no spin. It wasn't searched for unstable modes, and nothing tests whether the two would react.", "film": {"bulk_lattice_lengths_A": [5.081, 5.081, 5.081], "atoms": 72, "thickness_between_outer_atoms_A": 21.0, "plane_at_the_interface_before_relaxing": "2 Zr and 4 O"}, "electrode": {"bulk_lattice_lengths_A": [4.112, 4.112, 4.112], "atoms": 21, "thickness_between_outer_atoms_A": 8.5, "plane_at_the_interface_before_relaxing": "3 Au", "strain_in_the_plane": "+0.9% and +0.9%"}, "shortest_distance_across": "2.21 Å, from the electrode's Au to the film's O"}, "warnings": ["Some of these results are doubtful; see the notes after them."], "definitions": "The permittivity is along the film's normal. For a film of thickness t, 1/C per area is t/(ε ε₀) plus this one interface's inverse capacitance, and a capacitor's other interface adds its own. t counts from where the film would begin if all its atoms had the density of its middle, and each Å by which that plane is moved into the film adds 11.29/ε m²/F. A negative value only means that the film acts thinner than t. The added oxide thickness is the same quantity in Å of SiO₂. The electrode's imperfect screening is included. A small part of that, the Fermi level's rise within its bands, was worked out from its levels outside the program. Here t counts from 1.48 Å above the electrode's highest atom. Our DFT code's own output counts t from the input's dielectric_boundary, midway between the two sides, and lacks that small part, so it prints another value.", "with_relaxed_ions": {"method": "r²SCAN+rVV10, on 5×4 k-points with 0.15 eV of Gaussian smearing. A charged sheet over the film draws in 3×10¹² electrons per cm², and the values come from a straight line through the potential's change in the film. The ions relax in its field, at 0 K, with the film free along its normal and in shear but clamped in its plane. Constant forces cancel those that the first relaxation left.", "program": "Our DFT code (PAW, 500 eV)", "known_error": "The permittivity was a median of 4% from measurements at room temperature, on 39 crystals, but four of the five measured above 30 came out 18 to 110% too high. The inverse capacitance failed its check, and in trials on about 40 stacks a thicker film, a tighter relaxation or an electrode's finer k-mesh moved it by up to 0.8 m²/F, but for one that then fell into another structure.", "warnings": ["Some of these results are doubtful; see the notes after them."], "why_null": "The film is too thin or uneven for one permittivity, which varies by 4% in its middle.", "errors_from_the_lines_bend_and_any_leak_alone": {"permittivity": 2.0, "inverse_capacitance_m2_per_F": 0.1}, "static_permittivity": null, "inverse_interface_capacitance_m2_per_F": 1.4, "added_oxide_thickness_A": 0.5, "notes_on_the_results": {"warnings": ["The gate stack's results may be inaccurate because the permittivity varies by 3.8% near the middle of the film. Use a thicker film of one material.", "So high a permittivity rests on a soft mode, and is very sensitive to the lattice and the temperature."]}}, "with_frozen_ions": {"method": "r²SCAN+rVV10, on 5×4 k-points with 0.15 eV of Gaussian smearing. A charged sheet over the film draws in 3×10¹² electrons per cm², and the values come from a straight line through the potential's change in the film. The ions are frozen.", "program": "Our DFT code (PAW, 500 eV)", "known_error": "The permittivity was 5% too high on average, against 36 measured crystals. This inverse capacitance wasn't compared with measurements. A k-mesh twice as fine moved it by up to 0.3 m²/F on ten electrodes. VASP repeated it within 0.5 on five of the six stacks that had a value in both codes.", "errors_from_the_lines_bend_and_any_leak_alone": {"permittivity": 0.003, "inverse_capacitance_m2_per_F": 0.02}, "electronic_permittivity": 5.02, "inverse_interface_capacitance_m2_per_F": 1.8, "added_oxide_thickness_A": 0.6}, "bulk_crystal": {"method": "The dielectric response of the film's bulk crystal in r²SCAN+rVV10, along the film's normal, at 0 K and in a fixed cell", "program": "our DFT code", "known_error": "Against measurements, the electronic value was 5% too high on average (41 crystals). The static one was a median of 5% off (43), but up to 60% too high where a mode is soft, and over three times too high in rutile.", "pressure_at_this_lattice_GPa": -0.4, "static_permittivity": 37.8, "electronic_permittivity": 5.33}, "structure": {"about": "As relaxed above. The first 72 atoms are the film's.", "cell_in_the_plane_A": [[0.0, 5.081], [-7.185, 0.0]], "symbols": "Zr O O Zr O O Zr O O Zr O O Zr O O Zr O O Zr O O Zr O O Zr O O Zr O O Zr O O Zr O O Zr O O Zr O O Zr O O Zr O O Zr O O Zr O O Zr O O Zr O O Zr O O Zr O O Zr O O Zr O O Au Au Au Au Au Au Au Au Au Au Au Au Au Au Au Au Au Au Au Au Au", "positions_A": "-1.02 1.85 36.84; -2.99 3.00 36.96; -2.58 0.57 37.24; -2.85 4.47 35.57; -1.28 0.76 35.00; -0.87 3.27 35.37; -1.18 2.17 33.33; -2.80 3.54 33.62; -3.01 1.09 32.99; -2.95 -0.36 31.56; -0.94 0.88 31.65; -1.37 3.38 31.39; -1.21 2.14 29.70; -3.15 3.37 29.49; -2.82 0.84 29.86; -3.03 -0.44 27.86; -1.42 0.86 27.67; -1.05 3.39 28.03; -1.27 2.11 26.03; -2.89 3.41 26.19; -3.26 0.86 25.84; -3.11 -0.40 24.19; -1.14 0.86 24.39; -1.47 3.40 24.00; -1.36 2.14 22.37; -3.34 3.37 22.21; -2.93 0.82 22.50; -3.20 -0.46 20.56; -1.56 0.78 20.26; -1.24 3.34 20.71; -1.41 2.14 18.72; -2.99 3.51 18.73; -3.48 0.99 18.50; -3.01 4.76 16.98; -1.35 0.98 17.07; -1.40 3.59 16.63; -4.81 1.94 36.85; -6.41 2.78 37.60; 0.64 0.52 36.78; -6.48 4.68 35.02; -4.47 0.67 35.21; -4.97 3.20 35.20; -4.68 2.18 33.32; -6.67 3.49 33.15; -6.39 0.99 33.52; 0.64 -0.40 31.47; -4.95 0.89 31.36; -4.56 3.42 31.67; -4.78 2.11 29.67; 0.76 3.38 29.87; 0.43 0.85 29.48; 0.56 -0.40 27.83; -4.64 0.85 28.03; -5.01 3.39 27.68; -4.87 2.15 26.01; 0.34 3.41 25.84; 0.71 0.86 26.19; 0.49 -0.43 24.17; -5.07 0.86 23.99; -4.74 3.41 24.38; -4.95 2.08 22.31; 0.65 3.41 22.49; 0.21 0.84 22.19; -6.73 -0.44 20.54; -4.86 0.66 20.85; -5.10 3.27 20.30; -5.04 2.34 18.39; 0.20 3.49 18.60; -6.58 0.91 18.87; -6.83 4.86 17.05; -5.63 1.38 16.59; -4.92 3.89 17.03; -5.99 1.85 6.00; -5.99 4.39 7.23; -5.99 1.85 8.81; -6.00 4.39 10.19; -5.98 1.83 11.68; -5.97 4.35 13.16; -5.94 1.83 14.45; -1.20 3.54 6.00; -1.20 1.00 7.23; -1.20 3.55 8.81; -1.18 1.01 10.18; -1.19 3.55 11.64; -1.16 1.01 13.12; -1.19 3.54 14.40; -3.59 0.16 6.00; -3.59 2.70 7.23; -3.59 0.16 8.81; -3.60 2.70 10.17; -3.60 0.17 11.55; -3.58 2.72 13.08; -3.56 0.19 14.30"}, "notes_on_the_results": {"warnings": ["In the film's middle, bonds have changed by 0.12 Å rms and the spacing by +2.0%. So it is no longer quite the named crystal."]}, "run_times": ["structure search with the learned potential PET-MAD and D3 (93 atoms): 180 s on 16 vCPUs (AMD EPYC).", "r²SCAN+rVV10 relaxation of the stack in our DFT code (93 atoms): 838 s on 16 vCPUs (AMD EPYC).", "r²SCAN+rVV10 gating of the stack with frozen ions in our DFT code (93 atoms): 555 s on 16 vCPUs (AMD EPYC).", "r²SCAN+rVV10 gating of the stack with relaxed ions in our DFT code (93 atoms): 2,995 s on 32 vCPUs (AMD EPYC).", "r²SCAN+rVV10 dielectric response of the bulk crystal in our DFT code (3 atoms): 14 s on 16 vCPUs (AMD EPYC)."]}